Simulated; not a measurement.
{"formula": "Bi2MnRhO8", "space_group": "Cmmm", "property": "electric field gradients and quadrupole couplings", "method": {"name": "r²SCAN", "program": "dft", "known_error": "In our tests on 74 crystals, none a known magnet or with a U, 83 quadrupole couplings lay typically 10% from the measured ones, but small ones can be far off, and in four salts with nearly degenerate d orbitals Fe's Mössbauer splittings were mostly 1.6 to 3 times too large."}, "notes": ["The gradients are for atoms at rest. Vzz is the tensor's principal value of largest size. A coupling is the size of eQVzz/h, for the isotope's tabulated quadrupole moment Q (Stone, IAEA, INDC(NDS)-0833, 2021, and for Bi arXiv:2503.19488). A site's number counts its element's sites in the structure's order. The gradients are calculated with harder PAW data than usual, which can change the gradients at elements other than Bi by about a tenth.", "Spin–orbit coupling is left out, which can move the gradients at and beside Bi. In our tests it moved some heavy elements' by next to nothing, and Bi's in Bi₂Se₃ by over half.", "The gradients are those of the magnetic state, whose order, uneven filling of the orbitals or slight distortion can give a site a gradient or an asymmetry that the structure's symmetry forbids. Where it makes a site's atoms differ, the largest is given. An NQR line leaves out the hyperfine field of that order, which would split it.", "The remaining notes are on the crystal's structure and ground state.", "Without a U, r²SCAN can turn an insulating oxide or halide with moments into a metal.", "r²SCAN can give a metal moments that are too large, or that the real one lacks, and can choose the wrong order."], "caution": "Some of these results are doubtful; see the notes after them.", "values": {"sites": {"Bi": {"Vzz_1e21_V_per_m2": 8.86, "asymmetry": 0.15, "Vzz_axis": "along a", "isotope": "209Bi", "quadrupole_coupling_size_MHz": 90.4, "highest_NQR_line_MHz": 15.0}, "Mn": {"Vzz_1e21_V_per_m2": 3.66, "asymmetry": 0.61, "isotope": "55Mn", "quadrupole_coupling_size_MHz": 29.2, "highest_NQR_line_MHz": 8.24}, "Rh": {"Vzz_1e21_V_per_m2": -10.6, "asymmetry": 0.97}, "O1": {"Vzz_1e21_V_per_m2": -12.7, "asymmetry": 0.07, "isotope": "17O", "quadrupole_coupling_size_MHz": 7.87, "highest_NQR_line_MHz": 2.36}, "O2": {"Vzz_1e21_V_per_m2": -14.0, "asymmetry": 0.1, "isotope": "17O", "quadrupole_coupling_size_MHz": 8.69, "highest_NQR_line_MHz": 2.6}, "O3": {"Vzz_1e21_V_per_m2": -13.6, "asymmetry": 0.29, "isotope": "17O", "quadrupole_coupling_size_MHz": 8.45, "highest_NQR_line_MHz": 2.49}}}, "structure": {"cell": {"a": 6.71, "b": 6.684, "c": 6.482}, "sites": [["Bi", "4k", 0, 0, 0.248], ["Mn", "2b", 0.5, 0, 0], ["Rh", "2c", 0.5, 0, 0.5], ["O", "4g", 0.2128, 0, 0], ["O", "4h", 0.2046, 0, 0.5], ["O", "8n", 0, 0.323, 0.2383]], "relaxed_in": "r²SCAN", "starting_structure": "a calculated one from the Alexandria database"}, "ground_state": {"method": "r²SCAN", "program": "dft", "energy_above_hull_meV_per_atom": 169, "magnetic_order": "antiferromagnetic"}, "notes_on_the_results": {"notes": ["By Löwdin's projections, Bi's p orbital along the axis of Vzz holds 0.53 electrons, and the two across it 0.55 each on average. These counts move charge from anions to cations, so they compare only between sites with like neighbours, and to about 0.03 electron. In our tests an imbalance of under 0.2 electron followed the gradient poorly.", "At Mn, Rh, O1, O2 and O3, a coarser mesh of k-points may change the gradient by up to a quarter, or by 0.04 × 10²¹ V/m² where it is small.", "Where the asymmetry is near 1, Vzz's sign and axis say little."]}, "run_times": {"this_property": ["r²SCAN single point with electric field gradients, 2 runs (24 atoms, spin-polarised, 800 eV cutoff): 77 s (336 k-points) and 2.0 min (640 k-points) on 16 vCPUs (AMD EPYC).", "r²SCAN single point (24 atoms, 320 k-points, spin-polarised): 63 s on 16 vCPUs (AMD EPYC).", "Together these used 69 vCPU-minutes."]}}